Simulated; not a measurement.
{"formula": "CdSnAs2", "space_group": "I-42d", "property": "relaxed structure and ground state", "method": {"name": "vdW-DF3-opt2", "program": "VASP 6.6.1", "in_general": "The crystal is relaxed with density functional theory in VASP, a plane-wave PAW code, using vdW-DF3-opt2, a nonlocal van der Waals functional, with spin. DFT starts from a learned potential's guess (PET-MAD or PET-OMat) where that lies near the starting structure, and from the starting structure too where the guess goes far. A few collinear magnetic orders are tried wherever a moment survives, and the relaxation keeps the starting symmetry unless such an order lowers it. All this is at 0 K, for perfectly ordered crystals, without zero-point energy, spin–orbit coupling or a Hubbard U. VASP gives the energies, forces and stresses, and our own optimiser moves the atoms and the cell, with the stress corrected for the finite cutoff."}, "structure": {"cell": {"a": 6.157, "c": 12.084}, "sites": [["Cd", "4a", 0, 0, 0], ["Sn", "4b", 0, 0, 0.5], ["As", "8d", 0.2516, 0.25, 0.125]], "relaxed_in": "vdW-DF3-opt2", "starting_structure": "a calculated one from the Materials Project", "before_relaxation": {"space_group": "I-42d", "cell": {"a": 6.146, "c": 12.042}, "sites": [["Cd", "4a", 0, 0, 0], ["Sn", "4b", 0, 0, 0.5], ["As", "8d", 0.2546, 0.25, 0.125]]}}, "values": {"volume_Å3_per_atom": 28.63, "density_g_per_cm3": 5.52, "formation_energy_eV_per_atom": -0.098, "band_gap_eV": 0.0, "magnetic_order": "none"}, "notes_on_the_results": {"notes": ["Relaxed CdSnAs₂: space group I-42d, 8 atoms in the primitive cell, 28.63 Å³ per atom, 5.52 g/cm³", "Neighbours: Cd has 4 As at 2.66 Å [CdAs₄ tetrahedron]. Sn has 4 As at 2.64 Å [SnAs₄ tetrahedron]. As has 2 Sn at 2.64 Å and 2 Cd at 2.66 Å.", "Formation energy: −0.098 eV per atom, from hcp Cd (space group P6_3/mmc), white Sn (space group I4_1/amd; vdW-DF3-opt2 puts this form 13 meV per atom lower than grey Sn) and grey As (space group R-3m).", "Magnetism: no moments survive from a start with parallel spins.", "Band gap (vdW-DF3-opt2): none, or under 0.05 eV, as the valence and conduction bands touch or nearly do. They are at most 0.01 eV apart, and the search goes no further. The density of states at the Fermi level, averaged over about 0.1 eV, is under 0.02 per eV per atom."]}, "run_times": {"this_calculation": ["VASP, vdW-DF3-opt2 single point, 3 runs (8 atoms): from 43 s (3×3×3 k-mesh, spin-polarised, light settings) to 79 s (5×5×5 k-mesh) on 16 vCPUs, summing to 3.1 min.", "The learned potential PET-OMat, finite-difference Hessian to precondition DFT's relaxation (8 atoms): 8 s on 4 vCPUs (AMD EPYC).", "VASP, vdW-DF3-opt2 relaxation (8 atoms, 75 k-points, 3 steps): 1.8 min on 16 vCPUs (Intel Xeon).", "VASP, vdW-DF3-opt2 single point with band energies (8 atoms, 5×5×5 k-mesh, bands at 323 k-points): 8.6 min on 16 vCPUs (AMD EPYC).", "Together these used 3.6 vCPU-hours."]}}